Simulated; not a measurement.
{"formula": "Cu5Ge", "space_group": "Cmmm", "property": "electric field gradients and quadrupole couplings", "method": {"name": "r²SCAN", "program": "dft", "known_error": "In our tests on 74 crystals, 83 quadrupole couplings of various elements lay typically 10% from the measured ones, and within 25% four times in five, though small ones can be far off."}, "notes": ["The gradients are for atoms at rest. Vzz is the tensor's principal value of largest size. A coupling is the size of eQVzz/h, for the isotope's tabulated quadrupole moment Q (Stone, IAEA, INDC(NDS)-0833, 2021). A site's number counts its element's sites in the structure's order."], "caution": "Some of these results are doubtful; see the notes after them.", "values": {"sites": {"Cu1": {"Vzz_1e21_V_per_m2": -2.78, "asymmetry": 0.08, "Vzz_axis": "along b", "isotope": "63Cu", "quadrupole_coupling_size_MHz": 14.8, "highest_NQR_line_MHz": 7.4}, "Cu2": {"Vzz_1e21_V_per_m2": -1.91, "asymmetry": 0.08, "Vzz_axis": "along a", "isotope": "63Cu", "quadrupole_coupling_size_MHz": 10.2, "highest_NQR_line_MHz": 5.09}, "Cu3": {"Vzz_1e21_V_per_m2": -2.21, "asymmetry": 0.12, "Vzz_axis": "along c", "isotope": "63Cu", "quadrupole_coupling_size_MHz": 11.8, "highest_NQR_line_MHz": 5.9}, "Ge": {"Vzz_1e21_V_per_m2": -1.0, "asymmetry": 0.93, "isotope": "73Ge", "quadrupole_coupling_size_MHz": 4.75, "highest_NQR_line_MHz": 0.734}}}, "structure": {"cell": {"a": 3.673, "b": 10.711, "c": 3.671}, "sites": [["Cu", "2a", 0, 0, 0], ["Cu", "4i", 0, 0.3301, 0], ["Cu", "4j", 0, 0.1663, 0.5], ["Ge", "2c", 0.5, 0, 0.5]], "relaxed_in": "r²SCAN", "starting_structure": "a calculated one from the Alexandria database"}, "ground_state": {"method": "r²SCAN", "program": "dft", "energy_above_hull_meV_per_atom": 18, "magnetic_order": "none"}, "notes_on_the_results": {"notes": ["By Löwdin's projections, Cu1's d orbitals hold 9.75 electrons, and dxy + dx²−y² − (dxz + dyz)/2 − dz² is −0.05, with z along the axis of Vzz; Cu2's d orbitals hold 9.77 electrons, and dxy + dx²−y² − (dxz + dyz)/2 − dz² is −0.03, with z along the axis of Vzz; Cu3's d orbitals hold 9.77 electrons, and dxy + dx²−y² − (dxz + dyz)/2 − dz² is −0.03, with z along the axis of Vzz. These counts move charge from anions to cations, so they compare only between sites with like neighbours, and to about 0.03 electron. A positive imbalance makes Vzz more positive, but uneven p orbitals, which aren't counted, often outweigh it.", "At Ge, a coarser mesh of k-points may change the gradient by up to a quarter, or by 0.04 × 10²¹ V/m² where it is small.", "Where the asymmetry is near 1, Vzz's sign and axis say little."]}, "run_times": {"this_property": ["r²SCAN single point with electric field gradients (6 atoms, 5,346 k-points): 22 s on 16 vCPUs (AMD EPYC).", "r²SCAN single point with electric field gradients (6 atoms, 2,700 k-points): 42 s on 4 vCPUs (AMD EPYC).", "r²SCAN single point (6 atoms, 1,200 k-points): 32 s on 4 vCPUs (AMD EPYC).", "Together these used 11 vCPU-minutes."]}}